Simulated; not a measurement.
{"formula": "CsRb6Au2O", "space_group": "P1", "property": "plasma frequency and Fermi velocity", "method": {"name": "r²SCAN", "program": "The DFT code and BoltzTraP2 26.3.1", "known_error": "In our tests on 28 metals, its plasma frequencies missed the measured ones by 13% in the median and were mostly too high, most of all in the magnets Fe and FeSn, at 1.7 and 2.6 times the measured."}, "notes": ["BoltzTraP2 interpolated the bands from 595 irreducible k-points. The sums over the Fermi surface are at 300 K, without spin–orbit coupling. The plasma frequency is Drude's, unscreened. All electrons are taken to have one mean free path λ, which isn't calculated. Correlations that make electrons heavier are left out."], "caution": "The crystal's structure or ground state is in some doubt; see the notes after the results.", "values": {"plasma_frequency_eV": 1.38, "rms_fermi_velocity_1e5_m_per_s": 2.85, "resistivity_times_mean_free_path_1e-16_ohm_m2": 75.7, "lowest_plasma_frequency_eV": 1.27, "highest_plasma_frequency_eV": 1.51, "resistivity_times_mean_free_path_along_best_axis_1e-16_ohm_m2": 64.5, "resistivity_times_mean_free_path_along_worst_axis_1e-16_ohm_m2": 86.7}, "structure": {"cell": {"a": 7.935, "b": 8.578, "c": 9.404, "alpha": 67.91, "beta": 65.08, "gamma": 63}, "sites": [["Cs", "1a", 0, 0, 0], ["Rb", "1a", 0.1178, 0.5883, 0.7168], ["Rb", "1a", 0.3976, 0.4879, 0.2924], ["Rb", "1a", 0.381, 0.9127, 0.3603], ["Rb", "1a", 0.5957, 0.1765, 0.6597], ["Rb", "1a", 0.6166, 0.5939, 0.7138], ["Rb", "1a", 0.8613, 0.4803, 0.2955], ["Au", "1a", 0.096, 0.2455, 0.6004], ["Au", "1a", 0.6436, 0.7911, 0.9836], ["O", "1a", 0.4901, 0.5462, 0.512]], "relaxed_in": "r²SCAN", "starting_structure": "a calculated one from the Alexandria database"}, "ground_state": {"method": "r²SCAN", "program": "dft", "energy_above_hull_meV_per_atom": 38, "magnetic_order": "none"}, "notes_on_the_results": {"notes": ["The plasma frequency is 1.51 eV at 10° from the normal to the ac plane, 1.35 at 14° from a and 1.27 at 14° from c, with a root mean square of 1.38. On their own k-mesh, these sums have 0.45 states per eV and atom at the Fermi level.", "The resistivity times λ is 64.5 × 10⁻¹⁶ Ω m² at 8° from the normal to the ac plane, 79.4 at 17° from a and 86.7 at 11° from c, with a harmonic mean of 75.7.", "The remaining notes are on the crystal's structure and ground state.", "The crystal's relaxation moved far from the starting structure."]}, "run_times": {"this_property": ["r²SCAN single point with band energies, 5 runs (10 atoms, 90 k-points): from 28 s (bands at 244 k-points) to 63 s (bands at 320 k-points) on 16 vCPUs (Intel Xeon), summing to 4.0 min.", "BoltzTraP2, band interpolation and Boltzmann transport, 3 runs (10 atoms, 3 bands): from 3 s (244 irreducible k-points) to 5 s (595 irreducible k-points) on 4 vCPUs (Intel Xeon), summing to 12 s.", "Together these used 64 vCPU-minutes."]}}